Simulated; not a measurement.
{"material": "amorphous Al₅₁Si₃₇P₁₂ oxide", "nominal_atomic_percent": {"Al": 18.18, "O": 64.35, "P": 4.28, "Si": 13.19}, "how_its_cells_were_made": "The learned potential PET-MAD-S 1.6 cooled 6 melts of about 98 atoms (starting temperature 3700 to 4500 K) at 82 to 99 K/ps, with its pressure corrected to DFT's, to 45% of their starting temperature, and then to 300 K in a few ps. VASP, in r²SCAN+rVV10 without spin, then relaxed each glass's atoms and volume at 0 K. Springs kept the hot anions from pairing. So fast a quench leaves more disorder than a real glass has, and the composition may really crystallise or unmix.", "cell": "Number 4 of 6. One cell's values scatter about the glass's.", "atoms_in_the_cell": {"Al": 17, "O": 64, "P": 5, "Si": 13}, "structure": {"method": "A learned potential's quench, last relaxed in r²SCAN+rVV10 by our DFT code.", "cubic_cell_side_angstrom": 10.791, "positions_angstrom": {"Al": [[5.54, 10.09, 5.17], [0.97, 10.05, 7.63], [5.65, 10.39, 0.08], [1.78, 1.19, 2.9], [8.37, 5.47, 0.58], [5.38, 6.23, 7.22], [3.47, 6.46, 2.4], [1.56, 4.06, 1.77], [0.18, 4.59, 9.82], [4.03, 9.73, 2.23], [9.28, 1.27, 6.94], [4.18, 2.04, 1.55], [6.78, 10.62, 2.42], [2.64, 9.52, 9.89], [10.35, 2.1, 0.83], [9.98, 10.49, 3.02], [7.68, 6.14, 3.62]], "O": [[3.02, 8.22, 2.71], [7.07, 9.48, 5.6], [2.65, 7.46, 6.16], [0.78, 9.77, 9.47], [9.35, 2.6, 8.07], [4.14, 9.39, 5.96], [9.51, 9.66, 4.48], [4.88, 4.9, 8.19], [9.98, 0.97, 10.42], [9.0, 5.09, 7.45], [1.13, 4.57, 8.43], [4.99, 5.88, 5.55], [4.55, 7.68, 7.78], [9.15, 4.56, 9.91], [2.67, 9.18, 8.01], [4.68, 6.03, 1.25], [2.83, 4.7, 6.3], [4.46, 2.3, 8.12], [10.45, 1.18, 5.58], [3.13, 5.44, 3.71], [2.89, 0.4, 9.49], [5.67, 0.79, 1.45], [0.25, 6.23, 10.54], [0.91, 7.51, 4.23], [0.69, 3.47, 0.3], [8.81, 5.38, 2.4], [5.51, 0.33, 9.37], [1.05, 9.99, 3.15], [6.99, 3.5, 8.71], [6.03, 3.21, 6.39], [5.07, 1.03, 5.4], [6.5, 2.51, 4.05], [9.41, 9.51, 1.7], [8.35, 7.21, 0.52], [7.97, 5.41, 5.13], [0.31, 4.26, 2.92], [1.92, 1.58, 4.6], [0.56, 5.93, 6.25], [1.65, 0.8, 6.96], [0.08, 1.23, 2.3], [8.14, 0.69, 3.18], [0.86, 3.15, 6.27], [5.03, 3.59, 1.93], [0.68, 7.8, 1.65], [2.54, 2.71, 2.16], [5.45, 9.82, 3.36], [9.04, 3.1, 4.05], [6.75, 4.84, 0.58], [4.27, 3.33, 4.69], [7.77, 7.86, 3.68], [7.0, 9.54, 0.93], [9.09, 3.13, 1.43], [8.93, 9.35, 9.94], [3.28, 0.48, 2.34], [2.11, 5.82, 1.31], [7.96, 1.38, 5.83], [7.01, 6.62, 7.39], [9.97, 10.74, 7.93], [8.99, 7.59, 6.04], [4.14, 9.47, 0.45], [6.22, 5.44, 3.0], [4.12, 2.3, 10.65], [2.26, 7.8, 10.51], [0.51, 8.74, 6.61]], "P": [[5.68, 4.91, 1.67], [5.44, 2.48, 5.18], [1.31, 6.96, 0.52], [1.07, 1.67, 5.85], [3.54, 8.44, 6.97]], "Si": [[9.54, 3.94, 2.76], [8.25, 6.19, 6.49], [8.02, 1.89, 4.33], [8.49, 8.79, 0.62], [1.33, 4.61, 6.85], [8.53, 3.91, 8.46], [10.06, 10.44, 9.56], [1.36, 8.45, 3.03], [5.54, 3.48, 7.98], [8.35, 8.68, 4.97], [1.0, 7.44, 5.86], [4.2, 1.33, 9.4], [3.83, 4.92, 5.06]]}}, "density": {"method": "The volume that VASP's r²SCAN+rVV10 gave after the learned potential's quench.", "known_error": "It was 4% from the measured density (root mean square) in 45 oxide glasses and dense films.", "g_per_cm3": 2.65}, "thermal_conductivity": {"method": "Calculated by the harmonic theory of Allen and Feldman, in r²SCAN+rVV10 without spin, by our plane-wave PAW DFT code. That relaxed the cell's atoms again at its volume, to 0.003 eV/Å, and found its force constants by perturbation theory, at 500 eV and Γ. They were interpolated to 4×4×4 wavevectors, with the long-ranged forces of the Born charges. A mode's diffusivity sums its couplings to the others by the heat flux, and we gave that sum's delta function a Gaussian's standard deviation of 1.5 meV, which is four spacings of the lower half of the modes. The modes have Bose–Einstein statistics, and the structure is frozen at every temperature. Anharmonicity, the long free paths of sound waves, any electrons' heat and a film's interfaces are left out.", "known_error": "It usually reads low, and it failed its check on films. For about 55 bulk oxide glasses at room temperature, it gave a median 0.8 of the measured value, and 0.65 to 1.1 for eight in ten. About a quarter of those were measured as diffusivities, which we multiplied by our own heat capacities. For 19 oxide and nitride films the median was 0.8 too, but that range was 0.5 to 1.6, and it predicted the changes between one laboratory's films no better than assuming none. In–Zn and In–Ga–Zn oxides read 0.45 to 0.75, and no oxide of Hf or Zr could be checked. Other temperatures are nearly unchecked, and the cold values can be much lower still, as Si₃N₄'s was at 100 K.", "at_300_k_w_per_m_k": 1.01, "along_x_y_and_z_at_300_k_w_per_m_k": [0.914, 1.16, 0.949], "by_temperature_w_per_m_k": {"100 K": 0.473, "150 K": 0.677, "200 K": 0.823, "250 K": 0.928, "300 K": 1.01, "400 K": 1.11, "500 K": 1.18, "600 K": 1.22}}, "dielectric_response": {"method": "Perturbation theory in r²SCAN+rVV10 by our DFT code, on a shifted 2×2×2 mesh, with the ions' part from the harmonic modes at Γ. One soft mode can dominate that part in a cell.", "known_error": "These weren't themselves checked against measurements. In 356 oxide cells both constants were a median 2% above those of a method in VASP, whose static constant erred by about 25% against measured oxides. That one was 1.6 to 1.8 times too high for five of nine films with much La or Zr, and only 0.4 to 0.6 of the four highest measured constants, those of Nb₂O₅, SrTa₂O₆, LaLuO₃ and a bismuth borate.", "electronic_dielectric_constant": 2.43, "static_dielectric_constant": 5.53, "mean_born_charges_e": {"Al": 2.76, "O": -1.66, "P": 3.54, "Si": 3.18}}, "run_times": ["r²SCAN+rVV10 relaxation, perturbation theory with a field and Allen–Feldman sums in our DFT code (99 atoms): 380 s on 16 vCPUs (AMD EPYC)."]}